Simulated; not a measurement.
{"material": "Fm-3m Al(111) on P6₃/mmc CuS(0001)", "family": "joints between two conductors", "design": {"substrate": "CuS", "film": "Al", "fit": 1}, "method": "One abrupt interface between two stoichiometric slabs in vacuum, at 0 K, with the film strained to the substrate. Indices are on the axes of each space group's standard setting. Each crystal was relaxed beforehand in r²SCAN+rVV10 in VASP. The learned potential PET-MAD ranked its faces and endings, and with D3 chose the arrangement, and but for magnetic metals and some other magnets set the film's thinning and inner displacements and each slab's far face, which DFT holds as they are. r²SCAN+rVV10 in our DFT code (PAW, 480 eV, dipole correction) relaxed up to 6 Å on each side of the interface, and the same atoms of each slab alone, for up to three pairs of endings. The values are those of the pair whose joined cell has the lowest energy in that DFT, once their unlike far faces are allowed for. The joined cells have the same atoms, and what one far face costs more than another is taken from single points of the same method, on slabs as wide as one repeat of the ending, which have those far faces, as the potential relaxed them, under the same top.", "check_against_measurements": {"summary": "The works were compared with published values for 30 pairs. The 6 pairs of solid elements, whose values rest on estimated surface energies, were 0.27 J/m² off (root mean square), but the 24 of a metal on a carbide, nitride or boride, mostly measured as liquid drops and then raised by 28% (the median by which the solid metals' calculated surface energies exceed their liquids' measured surface tensions), were 1.3 J/m² too high on average, and their differences hardly beat predicting none (1.15 against 1.26 J/m²). The work functions of 41 faces, nearly all of elements, were 0.31 eV off, and 0.11 eV too low on average. Works between other compounds, and the distance, are unchecked. About a fifth of the library was added after this comparison: most of its magnets, ordered alloys and semimetals, every crystal of over 24 atoms, and those with Pr, Nd or a noble gas.", "properties": {"work of separation": {"bar": "missed, with an error in a change of 1.18 J/m², against a bar of 0.45 and 1.44 for predicting no change", "least_change_taken_as_resolved": "1.45 J/m²"}, "contact potential": {"bar": "missed, with an error in a change of 0.41 eV, against a bar of 0.30 and 0.82 for predicting no change", "least_change_taken_as_resolved": "0.45 eV"}}}, "warnings": ["Nothing tests how far the two crystals would react in time, or whether this interface could be grown. Other faces, endings or oxygen contents can give very different values."], "caution": "Some of these results are doubtful; see the notes after them.", "substrate": {"formula": "CuS", "space_group": "P6_3/mmc", "lattice_lengths_A": [3.755, 3.755, 16.253], "face": "(0001)", "cells_in_the_ending": 1, "outer_planes_before_relaxing": "CuS, Cu at 2.3 Å", "on_the_relaxed_bare_face": "each element's outermost atom lies at a depth of 0.0 Å for S and 0.0 Å for Cu", "bare_work_function_eV": 5.64}, "film": {"formula": "Al", "space_group": "Fm-3m", "lattice_lengths_A": [3.978, 3.978, 3.978], "face": "(111)", "cells_in_the_ending": 1, "outer_planes_before_relaxing": "Al, Al at 2.3 Å", "note": "The lattice lengths are the unstrained crystal's, and the bare levels the strained film's.", "bare_work_function_eV": 4.16}, "fit": "7 cells of Al(111) on 4 of CuS(0001), with [12-3] along [11-20], in 48.8 Å² and 90 atoms; the film is strained by +0.9% and +0.9% in the plane and −0.5% along its normal", "values": {"work_of_separation_J_per_m2": 1.37, "shortest_distance_across_A": 2.45, "contact_potential_eV": -1.48}, "standard_errors": {}, "definitions": {"work_of_separation_J_per_m2": "The energy to part the interface into two relaxed slabs, with the film still strained.", "shortest_distance_across_A": "The shortest distance between an atom of the substrate and one of the film.", "contact_potential_eV": "The film's work function less the substrate's, on the bare faces that join."}, "search": ["the learned potential PET-MAD, with D3's dispersion, relaxed 32 placings of 2 pairs of endings, and has a work of separation of 1.70 J/m² for this one", "CuS ends, before relaxing and in one cell of its face, in CuS, Cu at 2.3 Å"], "other_endings": ["in the same DFT with CuS ending in Cu, S at 0.7 Å, S at 2.8 Å, which ranks 0.49 J/m² behind: contact potential +0.41 eV and work of separation 1.46 J/m², with a bare work function of 3.74 eV for CuS and Al–Cu nearest across (its joined cell's furthest atom, of Cu, moved 0.31 Å)"], "bonding": "shortest distance across 2.45 Å (Al–S, the film's atom first); contacts within 1.17 times their covalent radii and 0.7 Å of both atoms' shortest: Al–S 6.1 per nm² at 2.45–2.46 Å, Al–Cu 26.6 per nm² at 2.46–2.64 Å", "structure": {"cell_A": [[7.51, 0.0, 0.0], [-3.755, 6.504, 0.0], [0.0, 0.0, 40.96]], "symbols": "Cu S S Cu Cu S Cu S S Cu Cu S Cu S S Cu Cu S Cu S S Cu Cu S Cu S S Cu Cu S Cu S S Cu Cu S Cu S S Cu Cu S Cu S S Cu Cu S Al Al Al Al Al Al Al Al Al Al Al Al Al Al Al Al Al Al Al Al Al Al Al Al Al Al Al Al Al Al Al Al Al Al Al Al Al Al Al Al Al Al", "substrate_atoms": 48, "positions_from_the_learned_potential_A": [[-0.03, 2.16, 6.71], [3.73, 6.49, 6.91], [7.49, 0.0, 9.1], [1.85, 1.08, 9.78], [0.0, 2.17, 12.09], [1.88, 1.08, 12.09], [1.88, 1.08, 14.41], [0.0, 0.0, 15.11], [7.51, 0.0, 17.22], [0.0, 2.17, 17.86], [1.87, 0.98, 21.02], [0.05, 2.19, 20.16], [-1.9, 5.41, 6.71], [5.61, 3.24, 6.91], [5.61, 3.25, 9.1], [-0.02, 4.34, 9.78], [-1.88, 5.42, 12.09], [0.0, 4.34, 12.09], [0.0, 4.34, 14.41], [5.63, 3.25, 15.11], [-1.88, 3.25, 17.22], [-1.88, 5.42, 17.84], [-0.08, 4.38, 21.02], [-1.88, 5.41, 20.09], [3.73, 2.16, 6.71], [-0.02, 6.49, 6.91], [3.73, 0.0, 9.1], [5.61, 1.08, 9.78], [3.76, 2.17, 12.09], [5.63, 1.08, 12.09], [5.63, 1.08, 14.41], [3.76, -0.0, 15.11], [3.75, 0.0, 17.22], [3.75, 2.18, 17.86], [5.63, 1.08, 20.53], [3.71, 2.19, 20.16], [1.85, 5.41, 6.71], [1.85, 3.24, 6.91], [1.85, 3.25, 9.1], [3.73, 4.34, 9.78], [1.88, 5.42, 12.09], [3.76, 4.34, 12.09], [3.76, 4.34, 14.41], [1.88, 3.25, 15.11], [1.88, 3.25, 17.21], [1.87, 5.42, 17.86], [3.84, 4.37, 21.03], [1.88, 5.36, 20.16], [4.56, 4.16, 34.25], [5.1, 2.62, 31.94], [-1.34, 3.86, 29.66], [4.56, 4.17, 27.38], [5.05, 2.64, 25.15], [-1.77, 3.83, 22.8], [2.41, 6.02, 34.25], [2.95, 4.48, 31.94], [4.02, 5.72, 29.66], [2.41, 6.03, 27.38], [2.96, 4.48, 25.05], [-3.31, 6.11, 22.8], [1.88, 3.23, 34.25], [2.42, 1.69, 31.94], [3.48, 2.93, 29.66], [1.88, 3.24, 27.38], [2.41, 1.69, 25.05], [3.3, 2.51, 22.56], [4.02, 1.37, 34.25], [0.81, 6.34, 31.94], [5.63, 1.07, 29.66], [4.02, 1.38, 27.38], [0.82, 6.29, 25.15], [5.63, 1.08, 23.03], [-0.27, 5.09, 34.25], [0.27, 3.55, 31.94], [1.34, 4.79, 29.66], [-0.27, 5.1, 27.38], [0.26, 3.56, 25.05], [1.79, 4.85, 22.56], [-0.8, 2.3, 34.25], [-0.27, 0.76, 31.94], [0.8, 2.0, 29.66], [-0.81, 2.31, 27.38], [-0.24, 0.8, 25.15], [0.52, 2.38, 22.55], [1.34, 0.44, 34.25], [-1.88, 5.41, 31.94], [2.95, 0.15, 29.66], [1.34, 0.46, 27.38], [-1.88, 5.41, 25.07], [-0.57, 6.31, 22.81]], "relaxed_positions_A": [[-0.03, 2.16, 6.71], [3.73, 6.49, 6.91], [7.49, 0.0, 9.1], [1.85, 1.08, 9.78], [0.0, 2.17, 12.09], [1.88, 1.08, 12.09], [1.88, 1.08, 14.41], [0.0, 0.0, 15.11], [7.51, -0.0, 17.22], [0.01, 2.17, 17.88], [1.87, 0.97, 21.05], [0.05, 2.2, 20.16], [-1.9, 5.41, 6.71], [5.61, 3.24, 6.91], [5.61, 3.25, 9.1], [-0.02, 4.34, 9.78], [-1.88, 5.42, 12.09], [0.0, 4.34, 12.09], [0.0, 4.34, 14.41], [5.63, 3.25, 15.11], [-1.87, 3.25, 17.22], [-1.88, 5.42, 17.86], [-0.09, 4.39, 21.06], [-1.88, 5.41, 20.1], [3.73, 2.16, 6.71], [-0.02, 6.49, 6.91], [3.73, 0.0, 9.1], [5.61, 1.08, 9.78], [3.76, 2.17, 12.09], [5.63, 1.08, 12.09], [5.63, 1.08, 14.41], [3.76, 0.0, 15.11], [3.75, 0.0, 17.21], [3.75, 2.18, 17.88], [5.63, 1.07, 20.38], [3.69, 2.19, 20.15], [1.85, 5.41, 6.71], [1.85, 3.24, 6.91], [1.85, 3.25, 9.1], [3.73, 4.34, 9.78], [1.88, 5.42, 12.09], [3.76, 4.34, 12.09], [3.76, 4.34, 14.41], [1.88, 3.25, 15.11], [1.88, 3.25, 17.21], [1.87, 5.41, 17.87], [3.86, 4.37, 21.05], [1.88, 5.34, 20.15], [4.54, 4.18, 34.32], [5.08, 2.63, 32.02], [-1.36, 3.88, 29.74], [4.54, 4.19, 27.45], [5.04, 2.64, 25.18], [-1.78, 3.83, 22.83], [2.4, 6.04, 34.32], [2.94, 4.49, 32.02], [4.0, 5.74, 29.74], [2.4, 6.05, 27.45], [2.95, 4.5, 25.09], [-3.31, 6.12, 22.82], [1.86, 3.25, 34.32], [2.4, 1.71, 32.02], [3.47, 2.95, 29.74], [1.86, 3.26, 27.45], [2.4, 1.7, 25.1], [3.31, 2.51, 22.57], [4.01, 1.39, 34.32], [0.79, 6.35, 32.02], [5.61, 1.09, 29.74], [4.0, 1.4, 27.45], [0.81, 6.32, 25.19], [5.63, 1.08, 22.97], [-0.28, 5.11, 34.32], [0.25, 3.56, 32.02], [1.32, 4.81, 29.74], [-0.29, 5.12, 27.45], [0.25, 3.58, 25.1], [1.8, 4.86, 22.55], [-0.82, 2.32, 34.32], [-0.28, 0.78, 32.02], [0.79, 2.02, 29.74], [-0.82, 2.33, 27.45], [-0.26, 0.82, 25.18], [0.53, 2.38, 22.57], [1.32, 0.46, 34.32], [-1.89, 5.42, 32.02], [2.93, 0.16, 29.74], [1.32, 0.47, 27.45], [-1.89, 5.42, 25.11], [-0.56, 6.29, 22.82]], "largest_force_eV_per_A": 0.016}, "notes_on_the_results": {"warnings": ["The comparison with measurements ranked the pairs of endings by their works of separation less the learned potential's costs of cutting their faces, and wasn't repeated with this ranking."]}, "run_times": ["structure search with the learned potential PET-MAD and D3 (90 atoms): 128 s on 16 vCPUs (AMD EPYC).", "r²SCAN+rVV10 relaxation of a slab in our DFT code, 5 runs (42 to 90 atoms): 78 to 504 s each on 16 vCPUs (Intel Xeon).", "r²SCAN+rVV10 single point of a slab in our DFT code, 5 runs (42 to 90 atoms): 53 to 284 s each on 16 vCPUs (Intel Xeon).", "r²SCAN+rVV10 single points of two or three slabs that differ in their far faces, for the ranking, in our DFT code (12 to 24 atoms): 168 s on 16 vCPUs (Intel Xeon)."]}